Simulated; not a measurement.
{"material": "amorphous Sc₀.₈Zr₀.₂O₁.₆ on 4H-SiC", "family": "amorphous insulators on GaN and silicon carbide", "design": {"channel": "4H-SiC", "host": "Sc", "guest": "Zr", "share": 0.2, "nitrogen": 0}, "what": "one cell of amorphous Sc₀.₈Zr₀.₂O₁.₆", "formula": "Sc32Zr8O64", "method": "Quenched from the melt with the learned potential PET-MAD, which also gave the vibrations, and relaxed with its cell in r²SCAN (our DFT code). The gap with vibrations is from one snapshot, so its difference from the gap at rest is noisy. A gap is at Γ. It passes over one filled level for every 20 anions, and up to as many empty ones that are spread over fewer than ten atoms. Our DFT code is version 0.2.0, and VASP is version 6.6.1, in our patched build r10. PET-MAD gives forces in two ways, as the gradient of its energy and by a quicker direct prediction, which needn't agree with it. This cell was quenched with the gradient, and the glasses in the method's own check against measurements with the direct forces. The optical permittivity is from r²SCAN in VASP.", "check_against_measurements": {"summary": "Barriers for holes were compared with 18 photoemission values from three groups, mostly of simple oxides on GaN. A change of insulator within one group's values was 0.63 eV off, against 1.03 eV for predicting no change, but among the metal oxides alone it was hardly better than predicting no change. Barriers for electrons failed the same check (1.6 eV off, no better than no change), and oxynitrides, the interface's own dipole and the other properties are unchecked.", "properties": {"barrier for holes": {"bar": "missed, with an error in a change of 0.63 eV, where 0.5 was allowed and predicting no change gives 1.03", "least_change_taken_as_resolved": "0.65 eV"}}, "failed": {"barrier for electrons": "an error in a change of 1.63 eV, against a bar of 0.50 and 1.60 for predicting no change"}}, "known_limit": "Against 12 measured cases on GaN and SiC, ten of this method's conduction edges were within about 0.8 eV, as often high as low. MgO's was about 3 eV too low, and that of an oxide of Al and Ti 1.5 eV too high. So a change in the barrier for electrons between insulators was no better than predicting none.", "caveats": ["By our own rule, a cell is partly crystallised if its cations' strongest Bragg peak is over half a perfect crystal's. Glassy ones have 0.15 to 0.4 of it, and some lie between.", "The hybrid's gaps of these glasses can miss those of real films by about 2 eV either way. Silica's is 9.9 eV against a measured 8.9 (Afanas'ev and Stesmans, 2000), and MgO's barriers on GaN are 2.3 eV for holes and 0.1 for electrons, against a measured 1.2 and 2.8 (Supardan and colleagues, 2019)."], "quench_ps": 13.8, "partly_crystallised": false, "density_g_cm3": 4.033, "optical_permittivity_zz": 4.254, "gap_ev": {"r2scan": 4.257, "hse06": 5.375, "dielectric_dependent_pbe0": 5.993, "dielectric_dependent_pbe0_with_vibrations": 5.891}, "cations": {"Sc": {"anions_around": 5.75, "median_bond_angstrom": 2.099}, "Zr": {"anions_around": 6.25, "median_bond_angstrom": 2.115}}, "largest_force_left_ev_angstrom": 0.02, "structure_from_learned_potential": {"lattice_angstrom": [[10.966, 0.0, 0.0], [0.0, 10.966, 0.0], [0.0, 0.0, 10.966]], "sites_fractional": [["Sc", 0.5307, 0.169, 0.9629], ["O", 0.9913, 0.9693, 0.624], ["O", 0.4853, 0.2472, 0.1233], ["Sc", 0.6939, 0.2028, 0.7294], ["Zr", 0.0754, 0.1519, 0.2928], ["O", 0.6649, 0.4828, 0.0824], ["O", 0.5505, 0.8581, 0.5967], ["Zr", 0.5517, 0.6519, 0.4172], ["O", 0.6367, 0.5455, 0.8156], ["O", 0.4151, 0.7671, 0.8069], ["O", 0.2973, 0.9777, 0.7285], ["Zr", 0.2566, 0.1721, 0.8208], ["O", 0.6476, 0.5829, 0.5642], ["O", 0.1497, 0.318, 0.3639], ["Sc", 0.3073, 0.2846, 0.0685], ["Sc", 0.5063, 0.4168, 0.7963], ["Zr", 0.9947, 0.0127, 0.8231], ["O", 0.3162, 0.4104, 0.5092], ["Sc", 0.5928, 0.3772, 0.2264], ["Sc", 0.2357, 0.8096, 0.8199], ["O", 0.5598, 0.7231, 0.0831], ["Sc", 0.167, 0.2923, 0.545], ["Sc", 0.5821, 0.8965, 0.1715], ["O", 0.1029, 0.9812, 0.2013], ["O", 0.9967, 0.7694, 0.0793], ["O", 0.0371, 0.8355, 0.8292], ["O", 0.4198, 0.5575, 0.9554], ["Sc", 0.7336, 0.412, 0.5398], ["O", 0.3978, 0.292, 0.8859], ["O", 0.1085, 0.565, 0.0235], ["O", 0.1273, 0.5387, 0.3301], ["O", 0.2989, 0.4468, 0.1346], ["Sc", 0.4859, 0.9189, 0.7464], ["Sc", 0.6156, 0.954, 0.4545], ["O", 0.1715, 0.3263, 0.8994], ["Zr", 0.243, 0.9831, 0.0803], ["O", 0.9258, 0.2398, 0.4197], ["O", 0.6456, 0.2981, 0.8786], ["Sc", 0.3291, 0.8087, 0.3453], ["Sc", 0.7632, 0.4542, 0.9197], ["O", 0.9732, 0.8014, 0.3513], ["Sc", 0.7234, 0.9713, 0.8969], ["Sc", 0.4514, 0.275, 0.5147], ["Sc", 0.706, 0.7444, 0.6382], ["Zr", 0.002, 0.6689, 0.9208], ["O", 0.8237, 0.0703, 0.7668], ["Sc", 0.9265, 0.9091, 0.1716], ["O", 0.3546, 0.0931, 0.9678], ["O", 0.1044, 0.4272, 0.6461], ["Sc", 0.9893, 0.419, 0.322], ["Sc", 0.2901, 0.4423, 0.3247], ["Sc", 0.8437, 0.6685, 0.3976], ["Sc", 0.4057, 0.6091, 0.1298], ["O", 0.3849, 0.9531, 0.2021], ["O", 0.0663, 0.1783, 0.7236], ["O", 0.1663, 0.6375, 0.8063], ["O", 0.7575, 0.8253, 0.1833], ["O", 0.5786, 0.3262, 0.64], ["O", 0.4715, 0.5335, 0.2845], ["O", 0.1336, 0.0683, 0.93], ["O", 0.6119, 0.0476, 0.2918], ["O", 0.2717, 0.706, 0.2129], ["O", 0.6942, 0.5887, 0.3138], ["O", 0.6599, 0.3268, 0.4014], ["O", 0.4278, 0.2977, 0.3376], ["O", 0.7365, 0.2625, 0.1785], ["O", 0.6124, 0.0122, 0.0315], ["Sc", 0.2713, 0.5655, 0.5999], ["O", 0.8949, 0.0798, 0.2419], ["O", 0.8888, 0.3116, 0.9357], ["Zr", 0.0426, 0.8315, 0.5171], ["Zr", 0.7495, 0.6403, 0.1388], ["O", 0.9103, 0.5778, 0.2299], ["O", 0.5798, 0.0703, 0.7996], ["O", 0.7433, 0.0821, 0.5134], ["O", 0.5137, 0.8152, 0.337], ["O", 0.2515, 0.8303, 0.9907], ["O", 0.3554, 0.4943, 0.7376], ["O", 0.7122, 0.7903, 0.4556], ["O", 0.8863, 0.0095, 0.9901], ["O", 0.8219, 0.6307, 0.9709], ["O", 0.8923, 0.5008, 0.4777], ["Sc", 0.0049, 0.3424, 0.8007], ["Sc", 0.5479, 0.6815, 0.8991], ["O", 0.888, 0.7233, 0.592], ["O", 0.3719, 0.6632, 0.4726], ["O", 0.0059, 0.2868, 0.1811], ["O", 0.2517, 0.1633, 0.1939], ["Sc", 0.9152, 0.137, 0.5768], ["O", 0.9299, 0.5209, 0.7987], ["Sc", 0.4346, 0.1265, 0.2702], ["Sc", 0.2771, 0.0357, 0.5508], ["Sc", 0.8757, 0.2031, 0.0845], ["Sc", 0.9864, 0.5661, 0.6286], ["O", 0.4348, 0.081, 0.4642], ["O", 0.8374, 0.3008, 0.6574], ["O", 0.6607, 0.8205, 0.8141], ["O", 0.1224, 0.6782, 0.5731], ["Sc", 0.0912, 0.6496, 0.1883], ["O", 0.3088, 0.2074, 0.6374], ["O", 0.1284, 0.1156, 0.475], ["Sc", 0.7603, 0.1717, 0.3398], ["Sc", 0.252, 0.5045, 0.8982], ["O", 0.2172, 0.8846, 0.4667]]}, "structure_after_r2scan": {"lattice_angstrom": [[10.859, -0.022, 0.158], [-0.022, 10.88, -0.004], [0.158, -0.004, 11.128]], "sites_fractional": [["Sc", 0.5331, 0.1716, 0.965], ["O", 0.998, 0.97, 0.6268], ["O", 0.4854, 0.2494, 0.1234], ["Sc", 0.6955, 0.2094, 0.7324], ["Zr", 0.077, 0.1525, 0.2946], ["O", 0.6656, 0.4843, 0.082], ["O", 0.5435, 0.8594, 0.5994], ["Zr", 0.5471, 0.649, 0.4145], ["O", 0.6436, 0.5533, 0.8073], ["O", 0.4194, 0.7732, 0.821], ["O", 0.2991, 0.9788, 0.7307], ["Zr", 0.2628, 0.1733, 0.8211], ["O", 0.6352, 0.5755, 0.5599], ["O", 0.1492, 0.3205, 0.3678], ["Sc", 0.306, 0.2883, 0.0689], ["Sc", 0.5087, 0.4231, 0.7951], ["Zr", 0.9976, 0.0194, 0.8231], ["O", 0.3176, 0.4098, 0.5098], ["Sc", 0.594, 0.3757, 0.2276], ["Sc", 0.2375, 0.8145, 0.8248], ["O", 0.5638, 0.7249, 0.0836], ["Sc", 0.1696, 0.2915, 0.5467], ["Sc", 0.5832, 0.8976, 0.1713], ["O", 0.1076, 0.9758, 0.2098], ["O", 0.992, 0.765, 0.0832], ["O", 0.036, 0.8386, 0.8305], ["O", 0.4277, 0.5548, 0.9523], ["Sc", 0.7268, 0.4079, 0.5362], ["O", 0.4003, 0.2941, 0.8879], ["O", 0.1068, 0.5627, 0.0148], ["O", 0.1255, 0.5419, 0.3266], ["O", 0.2961, 0.4495, 0.1373], ["Sc", 0.4879, 0.9235, 0.7511], ["Sc", 0.6094, 0.9496, 0.4525], ["O", 0.1743, 0.3304, 0.8985], ["Zr", 0.2437, 0.9838, 0.0806], ["O", 0.9231, 0.2367, 0.4161], ["O", 0.6467, 0.3062, 0.8779], ["Sc", 0.3246, 0.8072, 0.3411], ["Sc", 0.7647, 0.4586, 0.9177], ["O", 0.9672, 0.8062, 0.3573], ["Sc", 0.7263, 0.9756, 0.8927], ["Sc", 0.4555, 0.2735, 0.5099], ["Sc", 0.6942, 0.7369, 0.638], ["Zr", 0.0011, 0.6731, 0.9188], ["O", 0.8275, 0.0767, 0.7604], ["Sc", 0.9309, 0.9006, 0.1911], ["O", 0.3599, 0.0904, 0.9656], ["O", 0.1047, 0.4293, 0.6457], ["Sc", 0.9891, 0.4175, 0.3223], ["Sc", 0.2907, 0.449, 0.3293], ["Sc", 0.8399, 0.6665, 0.3966], ["Sc", 0.4124, 0.6046, 0.1272], ["O", 0.386, 0.9515, 0.1984], ["O", 0.0727, 0.1819, 0.7266], ["O", 0.1726, 0.6419, 0.8038], ["O", 0.7569, 0.822, 0.1957], ["O", 0.5772, 0.3234, 0.6416], ["O", 0.4713, 0.5313, 0.2814], ["O", 0.1368, 0.0706, 0.9312], ["O", 0.6112, 0.0474, 0.2913], ["O", 0.2764, 0.7029, 0.2079], ["O", 0.6931, 0.582, 0.3128], ["O", 0.6494, 0.3181, 0.4049], ["O", 0.4244, 0.2972, 0.3363], ["O", 0.7414, 0.2648, 0.1828], ["O", 0.616, 0.0132, 0.0313], ["Sc", 0.2652, 0.5635, 0.6042], ["O", 0.8971, 0.0783, 0.2382], ["O", 0.8891, 0.3133, 0.9371], ["Zr", 0.0383, 0.8283, 0.5217], ["Zr", 0.7552, 0.6398, 0.1404], ["O", 0.9121, 0.5757, 0.229], ["O", 0.5837, 0.0742, 0.8036], ["O", 0.7461, 0.0722, 0.5076], ["O", 0.5102, 0.8155, 0.3377], ["O", 0.2391, 0.8286, 0.9952], ["O", 0.3568, 0.4946, 0.7357], ["O", 0.7028, 0.7822, 0.4564], ["O", 0.886, 0.0205, 0.9814], ["O", 0.8168, 0.639, 0.9679], ["O", 0.888, 0.4986, 0.4739], ["Sc", 0.0127, 0.3453, 0.8063], ["Sc", 0.5577, 0.6869, 0.9025], ["O", 0.8779, 0.7193, 0.5911], ["O", 0.3627, 0.6572, 0.4652], ["O", 0.0124, 0.2864, 0.1811], ["O", 0.252, 0.1627, 0.192], ["Sc", 0.9118, 0.1337, 0.5745], ["O", 0.931, 0.5222, 0.8022], ["Sc", 0.4321, 0.1262, 0.2694], ["Sc", 0.2746, 0.0325, 0.5536], ["Sc", 0.8818, 0.2026, 0.0846], ["Sc", 0.9752, 0.5597, 0.6266], ["O", 0.4319, 0.0782, 0.4605], ["O", 0.8371, 0.3035, 0.65], ["O", 0.6633, 0.8248, 0.809], ["O", 0.113, 0.672, 0.5742], ["Sc", 0.0975, 0.6418, 0.1777], ["O", 0.3119, 0.2057, 0.6372], ["O", 0.1288, 0.1162, 0.4748], ["Sc", 0.7599, 0.1673, 0.3387], ["Sc", 0.2564, 0.5092, 0.8959], ["O", 0.2151, 0.8808, 0.4697]]}, "run_times": ["r²SCAN and HSE06 on the channel's crystal in our DFT code (8 atoms): 8 s on 16 vCPUs (Intel Xeon).", "melt and quench of the insulator on the channel with PET-MAD, 10 runs (284 atoms): 745 to 1,424 s each on 16 vCPUs (AMD EPYC, Intel Xeon).", "r²SCAN relaxation of the stack in our DFT code, 10 runs (380 atoms): 248 to 356 s each on 16 vCPUs (AMD EPYC, Intel Xeon).", "melt, quench and vibrations of the glass with PET-MAD, on its energy's gradient, 6 runs (104 atoms): 3,271 to 3,430 s each on 4 vCPUs (AMD EPYC).", "r²SCAN relaxation of the glass in our DFT code, 6 runs (104 atoms): 71 to 165 s each on 16 vCPUs (AMD EPYC, Intel Xeon).", "levels of the glass in our DFT code, once with HSE06 and twice with dielectric-dependent PBE0, 6 runs (104 atoms): 218 to 514 s each on 16 vCPUs (AMD EPYC, Intel Xeon)."]}